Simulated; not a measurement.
{"formula": "MnIn2Cr2S6", "space_group": "C2/m", "property": "Bader charges", "method": {"name": "r²SCAN, with Bader's analysis of the density", "program": "our DFT code", "known_error": "In our tests on over 100 crystals, our DFT code's and VASP's mean charges of an element differed by 0.01 e in the median, and by about 0.3 e at most, in perchlorates, where our DFT code's match a calculation with all the electrons."}, "notes": ["A Bader charge is not an oxidation state: in a salt it's usually smaller, and in an alloy it also counts how the atoms share the space.", "Our own script averages the atoms' charges, and gives any maximum of the density on a bond between two like atoms of a non-metal or metalloid to those atoms.", "Electrons between the atoms, as in an electride, count as an atom's unless the density has a maximum there.", "The remaining notes are on the crystal's structure and ground state.", "Without a U, r²SCAN can turn an insulating sulfide or selenide with moments into a metal, as r²SCAN did GaV₄S₈ in our tests, though most such metals had no gap in HSE06 either.", "r²SCAN can give a metal moments that are too large, or that the real one lacks, and can choose the wrong order."], "caution": "The crystal's structure or ground state is in some doubt; see the notes after the results.", "structure": {"cell": {"a": 6.303, "b": 10.902, "c": 6.582, "beta": 108.51}, "sites": [["Mn", "2a", 0, 0, 0], ["In", "4h", 0, 0.1669, 0.5], ["Cr", "4g", 0, 0.3343, 0], ["S", "4i", 0.2627, 0, 0.7805], ["S", "8j", 0.2384, 0.1754, 0.2192]], "relaxed_in": "r²SCAN", "starting_structure": "a calculated one from the Alexandria database"}, "values": {"mean_charges_e": {"Mn": 1.28, "In": 1.21, "Cr": 1.35, "S": -1.06}, "mean_basin_volumes_Å3": {"Mn": 11.2, "In": 17.1, "Cr": 10.4, "S": 24.6}}, "ground_state": {"method": "r²SCAN", "program": "our DFT code", "energy_above_hull_meV_per_atom": 120, "magnetic_order": "antiferromagnetic"}, "notes_on_the_results": {"notes": ["The remaining notes are on the crystal's structure and ground state.", "In its magnetic order, a distortion strains the crystal by up to 0.2% and shifts atoms by up to 0.02 Å, which is averaged out in the structure that is given."]}, "run_times": {"this_property": ["Our DFT code, r²SCAN single point with Bader charges (22 atoms, 224 k-points, spin-polarised): 2.0 min on 16 vCPUs (AMD EPYC)."]}}